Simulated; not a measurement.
{"material": "amorphous Al₀.₉Hf₀.₁O₁.₁₃N₀.₂₈ on GaN", "family": "amorphous insulators on GaN and silicon carbide", "design": {"channel": "GaN", "host": "Al", "guest": "Hf", "share": 0.1, "nitrogen": 0.2}, "what": "one periodic stack of amorphous Al₀.₉Hf₀.₁O₁.₁₃N₀.₂₈ and GaN(0001), with two interfaces", "formula": "Al49Ga120Hf5H18N137O67", "method": "Quenched from the melt with the learned potential PET-MAD, and partly relaxed in r²SCAN with the channel's inner planes held. The barriers use this stack's line-up, HSE06 edges for the channel, and dielectric-dependent PBE0 edges for the vibrating glass. The channel is two mirrored halves, whose backs are capped with hydrogen and face each other across a gap.", "check_against_measurements": {"summary": "Barriers for holes were compared with 18 photoemission values from three groups, mostly of simple oxides on GaN. A change of insulator within one group's values was 0.63 eV off, against 1.03 eV for predicting no change, but among the metal oxides alone it was hardly better than predicting no change. Barriers for electrons failed the same check (1.6 eV off, no better than no change), and oxynitrides, the interface's own dipole and the other properties are unchecked.", "properties": {"barrier for holes": {"bar": "missed, with an error in a change of 0.63 eV, where 0.5 was allowed and predicting no change gives 1.03", "least_change_taken_as_resolved": "0.65 eV"}}, "failed": {"barrier for electrons": "an error in a change of 1.63 eV, against a bar of 0.50 and 1.60 for predicting no change"}}, "known_limit": "Against 12 measured cases on GaN and SiC, ten of this method's conduction edges were within about 0.8 eV, as often high as low. MgO's was about 3 eV too low, and that of an oxide of Al and Ti 1.5 eV too high. So a change in the barrier for electrons between insulators was no better than predicting none.", "caveats": ["By our own rule, a cell is partly crystallised if its cations' strongest Bragg peak is over half a perfect crystal's. Glassy ones have 0.15 to 0.4 of it, and some lie between.", "The hybrid's gaps of these glasses can miss those of real films by about 2 eV either way. Silica's is 9.9 eV against a measured 8.9 (Afanas'ev and Stesmans, 2000), and MgO's barriers on GaN are 2.3 eV for holes and 0.1 for electrons, against a measured 1.2 and 2.8 (Supardan and colleagues, 2019)."], "against_photoemission": "This very pair wasn't compared. In the check's Al₂O₃ on GaN, the insulator's conduction edge over the channel's valence edge is 0.13 eV above the median of 3 series of measurements (whose values span 0.8 eV), and the barrier for holes is within 0.1 eV of the median of 2 series of measurements (whose values span 0.8 eV). Nitrogen moves the valence edge, and this design may miss by another amount.", "quench_ps": 13.8, "partly_crystallised": false, "strongest_bragg_peak_of_the_cations": 0.289, "barriers_ev": {"electrons": 2.321, "holes": 0.231}, "r2scan_gap_at_one_k_point_ev": 0.888, "largest_force_left_ev_angstrom": 0.204, "structure_from_learned_potential": {"lattice_angstrom": [[9.567, 5.524, 0.0], [-9.567, 5.524, 0.0], [0.0, 0.0, 46.043]], "sites_fractional": [["Ga", 0.0028, 0.4949, 0.61], ["Ga", 0.1678, 0.8278, 0.6073], ["Ga", 0.9928, 0.9936, 0.6132], ["Ga", 0.1622, 0.3231, 0.6086], ["Ga", 0.3318, 0.6636, 0.6073], ["Ga", 0.327, 0.1624, 0.6128], ["Ga", 0.4982, 0.4959, 0.606], ["Ga", 0.6645, 0.8308, 0.6065], ["Ga", 0.4963, 0.9994, 0.6088], ["Ga", 0.6621, 0.3319, 0.6074], ["Ga", 0.8386, 0.6647, 0.6113], ["Ga", 0.8291, 0.1636, 0.6099], ["N", 0.1647, 0.6604, 0.5941], ["N", 0.3309, 0.0006, 0.5953], ["N", 0.1612, 0.156, 0.5961], ["N", 0.329, 0.4942, 0.5949], ["N", 0.4974, 0.8329, 0.5947], ["N", 0.4932, 0.3269, 0.595], ["N", 0.6704, 0.6641, 0.5956], ["N", 0.8319, 0.9986, 0.5956], ["N", 0.6647, 0.1656, 0.5951], ["N", 0.834, 0.4972, 0.5963], ["N", 0.0002, 0.8319, 0.5966], ["N", 0.9967, 0.3275, 0.5951], ["Ga", 0.1659, 0.6656, 0.5522], ["Ga", 0.3332, 0.0012, 0.5531], ["Ga", 0.1661, 0.1642, 0.5537], ["Ga", 0.3319, 0.4987, 0.5524], ["Ga", 0.4996, 0.8339, 0.5524], ["Ga", 0.4982, 0.331, 0.5526], ["Ga", 0.6683, 0.6664, 0.5527], ["Ga", 0.8348, 0.0011, 0.5531], ["Ga", 0.6669, 0.1663, 0.5528], ["Ga", 0.834, 0.5002, 0.5534], ["Ga", 0.9998, 0.834, 0.5537], ["Ga", 0.9995, 0.3327, 0.553], ["N", 0.0, 0.5, 0.5391], ["N", 0.1667, 0.8333, 0.5391], ["N", 0.0, 0.0, 0.5391], ["N", 0.1667, 0.3333, 0.5391], ["N", 0.3333, 0.6667, 0.5391], ["N", 0.3333, 0.1667, 0.5391], ["N", 0.5, 0.5, 0.5391], ["N", 0.6667, 0.8333, 0.5391], ["N", 0.5, 0.0, 0.5391], ["N", 0.6667, 0.3333, 0.5391], ["N", 0.8333, 0.6667, 0.5391], ["N", 0.8333, 0.1667, 0.5391], ["Ga", 0.0, 0.5, 0.4966], ["Ga", 0.1667, 0.8333, 0.4966], ["Ga", 0.0, 0.0, 0.4966], ["Ga", 0.1667, 0.3333, 0.4966], ["Ga", 0.3333, 0.6667, 0.4966], ["Ga", 0.3333, 0.1667, 0.4966], ["Ga", 0.5, 0.5, 0.4966], ["Ga", 0.6667, 0.8333, 0.4966], ["Ga", 0.5, 0.0, 0.4966], ["Ga", 0.6667, 0.3333, 0.4966], ["Ga", 0.8333, 0.6667, 0.4966], ["Ga", 0.8333, 0.1667, 0.4966], ["N", 0.1667, 0.6667, 0.4827], ["N", 0.3333, 1.0, 0.4827], ["N", 0.1667, 0.1667, 0.4827], ["N", 0.3333, 0.5, 0.4827], ["N", 0.5, 0.8333, 0.4827], ["N", 0.5, 0.3333, 0.4827], ["N", 0.6667, 0.6667, 0.4827], ["N", 0.8333, 1.0, 0.4827], ["N", 0.6667, 0.1667, 0.4827], ["N", 0.8333, 0.5, 0.4827], ["N", 0.0, 0.8333, 0.4827], ["N", 1.0, 0.3333, 0.4827], ["Ga", 0.1667, 0.6667, 0.4402], ["Ga", 0.3333, 1.0, 0.4402], ["Ga", 0.1667, 0.1667, 0.4402], ["Ga", 0.3333, 0.5, 0.4402], ["Ga", 0.5, 0.8333, 0.4402], ["Ga", 0.5, 0.3333, 0.4402], ["Ga", 0.6667, 0.6667, 0.4402], ["Ga", 0.8333, 1.0, 0.4402], ["Ga", 0.6667, 0.1667, 0.4402], ["Ga", 0.8333, 0.5, 0.4402], ["Ga", 0.0, 0.8333, 0.4402], ["Ga", 1.0, 0.3333, 0.4402], ["N", 0.0, 0.5, 0.4263], ["N", 0.1667, 0.8333, 0.4263], ["N", 0.0, 0.0, 0.4263], ["N", 0.1667, 0.3333, 0.4263], ["N", 0.3333, 0.6667, 0.4263], ["N", 0.3333, 0.1667, 0.4263], ["N", 0.5, 0.5, 0.4263], ["N", 0.6667, 0.8333, 0.4263], ["N", 0.5, 0.0, 0.4263], ["N", 0.6667, 0.3333, 0.4263], ["N", 0.8333, 0.6667, 0.4263], ["N", 0.8333, 0.1667, 0.4263], ["Ga", 0.0, 0.5, 0.3837], ["Ga", 0.1667, 0.8333, 0.3837], ["Ga", 0.0, 0.0, 0.3837], ["Ga", 0.1667, 0.3333, 0.3837], ["Ga", 0.3333, 0.6667, 0.3837], ["Ga", 0.3333, 0.1667, 0.3837], ["Ga", 0.5, 0.5, 0.3837], ["Ga", 0.6667, 0.8333, 0.3837], ["Ga", 0.5, 0.0, 0.3837], ["Ga", 0.6667, 0.3333, 0.3837], ["Ga", 0.8333, 0.6667, 0.3837], ["Ga", 0.8333, 0.1667, 0.3837], ["N", 0.1667, 0.6667, 0.3698], ["N", 0.3333, 1.0, 0.3698], ["N", 0.1667, 0.1667, 0.3698], ["N", 0.3333, 0.5, 0.3698], ["N", 0.5, 0.8333, 0.3698], ["N", 0.5, 0.3333, 0.3698], ["N", 0.6667, 0.6667, 0.3698], ["N", 0.8333, 1.0, 0.3698], ["N", 0.6667, 0.1667, 0.3698], ["N", 0.8333, 0.5, 0.3698], ["N", 0.0, 0.8333, 0.3698], ["N", 1.0, 0.3333, 0.3698], ["H", 0.3333, 1.0, 0.3477], ["H", 0.1667, 0.1667, 0.3477], ["H", 0.3333, 0.5, 0.3477], ["H", 0.5, 0.8333, 0.3477], ["H", 0.6667, 0.6667, 0.3477], ["H", 0.6667, 0.1667, 0.3477], ["H", 0.8333, 0.5, 0.3477], ["H", 0.0, 0.8333, 0.3477], ["H", 1.0, 0.3333, 0.3477], ["Ga", 0.0091, 0.5021, 0.9992], ["Ga", 0.1726, 0.839, 0.0006], ["Ga", 0.0043, 0.0045, 1.0], ["Ga", 0.1718, 0.3387, 0.0001], ["Ga", 0.3387, 0.67, 0.0011], ["Ga", 0.3392, 0.1722, 0.0002], ["Ga", 0.5062, 0.5029, 0.9994], ["Ga", 0.6709, 0.8375, 0.9992], ["Ga", 0.4997, 0.9987, 1.0], ["Ga", 0.6684, 0.3356, 0.0025], ["Ga", 0.8406, 0.6698, 0.9989], ["Ga", 0.8362, 0.1701, 0.0022], ["N", 0.1728, 0.6726, 0.014], ["N", 0.3374, 0.0042, 0.0145], ["N", 0.1703, 0.171, 0.0137], ["N", 0.3384, 0.5029, 0.0138], ["N", 0.5052, 0.8357, 0.0139], ["N", 0.5033, 0.3362, 0.0154], ["N", 0.675, 0.673, 0.0124], ["N", 0.8364, 0.002, 0.0139], ["N", 0.6672, 0.1666, 0.0145], ["N", 0.8394, 0.5033, 0.0129], ["N", 0.0036, 0.8367, 0.0135], ["N", 0.0043, 0.3346, 0.0143], ["Ga", 0.1675, 0.6676, 0.0564], ["Ga", 0.334, 0.0008, 0.0566], ["Ga", 0.1673, 0.1674, 0.0563], ["Ga", 0.3342, 0.5001, 0.0564], ["Ga", 0.5009, 0.8338, 0.0565], ["Ga", 0.4998, 0.3335, 0.057], ["Ga", 0.6679, 0.6676, 0.0558], ["Ga", 0.8336, 0.9996, 0.0565], ["Ga", 0.6662, 0.1662, 0.0569], ["Ga", 0.8346, 0.501, 0.0561], ["Ga", 0.0004, 0.8337, 0.0563], ["Ga", 0.0011, 0.3338, 0.0567], ["N", 0.0, 0.5, 0.0703], ["N", 0.1667, 0.8333, 0.0703], ["N", 0.0, 0.0, 0.0703], ["N", 0.1667, 0.3333, 0.0703], ["N", 0.3333, 0.6667, 0.0703], ["N", 0.3333, 0.1667, 0.0703], ["N", 0.5, 0.5, 0.0703], ["N", 0.6667, 0.8333, 0.0703], ["N", 0.5, 0.0, 0.0703], ["N", 0.6667, 0.3333, 0.0703], ["N", 0.8333, 0.6667, 0.0703], ["N", 0.8333, 0.1667, 0.0703], ["Ga", 0.0, 0.5, 0.1128], ["Ga", 0.1667, 0.8333, 0.1128], ["Ga", 0.0, 0.0, 0.1128], ["Ga", 0.1667, 0.3333, 0.1128], ["Ga", 0.3333, 0.6667, 0.1128], ["Ga", 0.3333, 0.1667, 0.1128], ["Ga", 0.5, 0.5, 0.1128], ["Ga", 0.6667, 0.8333, 0.1128], ["Ga", 0.5, 0.0, 0.1128], ["Ga", 0.6667, 0.3333, 0.1128], ["Ga", 0.8333, 0.6667, 0.1128], ["Ga", 0.8333, 0.1667, 0.1128], ["N", 0.1667, 0.6667, 0.1267], ["N", 0.3333, 1.0, 0.1267], ["N", 0.1667, 0.1667, 0.1267], ["N", 0.3333, 0.5, 0.1267], ["N", 0.5, 0.8333, 0.1267], ["N", 0.5, 0.3333, 0.1267], ["N", 0.6667, 0.6667, 0.1267], ["N", 0.8333, 1.0, 0.1267], ["N", 0.6667, 0.1667, 0.1267], ["N", 0.8333, 0.5, 0.1267], ["N", 0.0, 0.8333, 0.1267], ["N", 1.0, 0.3333, 0.1267], ["Ga", 0.1667, 0.6667, 0.1692], ["Ga", 0.3333, 1.0, 0.1692], ["Ga", 0.1667, 0.1667, 0.1692], ["Ga", 0.3333, 0.5, 0.1692], ["Ga", 0.5, 0.8333, 0.1692], ["Ga", 0.5, 0.3333, 0.1692], ["Ga", 0.6667, 0.6667, 0.1692], ["Ga", 0.8333, 1.0, 0.1692], ["Ga", 0.6667, 0.1667, 0.1692], ["Ga", 0.8333, 0.5, 0.1692], ["Ga", 0.0, 0.8333, 0.1692], ["Ga", 1.0, 0.3333, 0.1692], ["N", 0.0, 0.5, 0.1831], ["N", 0.1667, 0.8333, 0.1831], ["N", 0.0, 0.0, 0.1831], ["N", 0.1667, 0.3333, 0.1831], ["N", 0.3333, 0.6667, 0.1831], ["N", 0.3333, 0.1667, 0.1831], ["N", 0.5, 0.5, 0.1831], ["N", 0.6667, 0.8333, 0.1831], ["N", 0.5, 0.0, 0.1831], ["N", 0.6667, 0.3333, 0.1831], ["N", 0.8333, 0.6667, 0.1831], ["N", 0.8333, 0.1667, 0.1831], ["Ga", 0.0, 0.5, 0.2256], ["Ga", 0.1667, 0.8333, 0.2256], ["Ga", 0.0, 0.0, 0.2256], ["Ga", 0.1667, 0.3333, 0.2256], ["Ga", 0.3333, 0.6667, 0.2256], ["Ga", 0.3333, 0.1667, 0.2256], ["Ga", 0.5, 0.5, 0.2256], ["Ga", 0.6667, 0.8333, 0.2256], ["Ga", 0.5, 0.0, 0.2256], ["Ga", 0.6667, 0.3333, 0.2256], ["Ga", 0.8333, 0.6667, 0.2256], ["Ga", 0.8333, 0.1667, 0.2256], ["N", 0.1667, 0.6667, 0.2395], ["N", 0.3333, 1.0, 0.2395], ["N", 0.1667, 0.1667, 0.2395], ["N", 0.3333, 0.5, 0.2395], ["N", 0.5, 0.8333, 0.2395], ["N", 0.5, 0.3333, 0.2395], ["N", 0.6667, 0.6667, 0.2395], ["N", 0.8333, 1.0, 0.2395], ["N", 0.6667, 0.1667, 0.2395], ["N", 0.8333, 0.5, 0.2395], ["N", 0.0, 0.8333, 0.2395], ["N", 1.0, 0.3333, 0.2395], ["H", 0.3333, 1.0, 0.2617], ["H", 0.1667, 0.1667, 0.2617], ["H", 0.3333, 0.5, 0.2617], ["H", 0.5, 0.8333, 0.2617], ["H", 0.6667, 0.6667, 0.2617], ["H", 0.6667, 0.1667, 0.2617], ["H", 0.8333, 0.5, 0.2617], ["H", 0.0, 0.8333, 0.2617], ["H", 1.0, 0.3333, 0.2617], ["Al", 0.4253, 0.7726, 0.7813], ["O", 0.2708, 0.6076, 0.7927], ["O", 0.9837, 0.3185, 0.8897], ["O", 0.337, 0.8878, 0.6955], ["Al", 0.0481, 0.0533, 0.7481], ["Al", 0.6603, 0.5898, 0.7174], ["O", 0.4835, 0.8, 0.906], ["O", 0.4661, 0.3267, 0.7573], ["Al", 0.3773, 0.3344, 0.7281], ["O", 0.2429, 0.0506, 0.8526], ["Al", 0.106, 0.7993, 0.7763], ["O", 0.9292, 0.7116, 0.8496], ["Al", 0.7697, 0.6911, 0.8375], ["O", 0.4329, 0.1513, 0.8003], ["O", 0.1476, 0.9435, 0.6888], ["O", 0.0631, 0.15, 0.8546], ["O", 0.9702, 0.0025, 0.711], ["O", 0.6686, 0.2522, 0.762], ["O", 0.6076, 0.1489, 0.6994], ["N", 0.0036, 0.0146, 0.9578], ["Al", 0.036, 0.1836, 0.8886], ["Al", 0.5133, 0.3439, 0.9457], ["Al", 0.8657, 0.2559, 0.83], ["Al", 0.6588, 0.1598, 0.9493], ["Hf", 0.5268, 0.9528, 0.7165], ["O", 0.8071, 0.7382, 0.7004], ["O", 0.656, 0.4022, 0.8036], ["N", 0.0618, 0.868, 0.9047], ["O", 0.5406, 0.2061, 0.8553], ["O", 0.8423, 0.3983, 0.8427], ["O", 0.8987, 0.6884, 0.9573], ["N", 0.4928, 0.9925, 0.9575], ["N", 0.3678, 0.5742, 0.8512], ["N", 0.6033, 0.8244, 0.7941], ["N", 0.3286, 0.166, 0.6557], ["Al", 0.317, 0.9831, 0.6654], ["N", 0.7562, 0.1189, 0.8564], ["O", 0.7229, 0.8083, 0.8501], ["Al", 0.7339, 0.9856, 0.7749], ["O", 0.1695, 0.1696, 0.9079], ["Al", 0.5122, 0.0945, 0.7711], ["O", 0.451, 0.8771, 0.8507], ["O", 0.2121, 0.8181, 0.6459], ["N", 0.9861, 0.605, 0.7908], ["O", 0.4999, 0.499, 0.6468], ["O", 0.7015, 0.9369, 0.7003], ["Al", 0.3922, 0.7166, 0.8748], ["O", 0.639, 0.3249, 0.6486], ["N", 0.5329, 0.4028, 0.7027], ["Hf", 0.6592, 0.3293, 0.7255], ["O", 0.518, 0.5393, 0.7992], ["Al", 0.0258, 0.8642, 0.943], ["O", 0.6509, 0.7025, 0.7436], ["O", 0.0955, 0.0966, 0.7978], ["O", 0.1845, 0.3473, 0.9577], ["O", 0.404, 0.0334, 0.7397], ["O", 0.0459, 0.2142, 0.7563], ["Al", 0.9386, 0.5657, 0.9416], ["O", 0.641, 0.5193, 0.8511], ["O", 0.2221, 0.1799, 0.7202], ["Hf", 0.3759, 0.9983, 0.8297], ["N", 0.8128, 0.1591, 0.6525], ["Al", 0.8005, 0.1727, 0.8918], ["O", 0.854, 0.9475, 0.7578], ["N", 0.0581, 0.3666, 0.8114], ["O", 0.0447, 0.2767, 0.6972], ["Al", 0.1979, 0.665, 0.666], ["O", 0.3594, 0.0516, 0.9061], ["Al", 0.1995, 0.5193, 0.9437], ["Al", 0.4972, 0.8248, 0.9425], ["Al", 0.6724, 0.3734, 0.8407], ["O", 0.1774, 0.8414, 0.8128], ["Al", 0.6437, 0.6929, 0.782], ["O", 0.6253, 0.0186, 0.753], ["N", 0.3323, 0.334, 0.8229], ["O", 0.5086, 0.6424, 0.6965], ["Al", 0.0598, 0.5018, 0.8862], ["Al", 0.0828, 0.5062, 0.7844], ["N", 0.9515, 0.9676, 0.6548], ["Al", 0.9077, 0.5366, 0.6712], ["Al", 0.0433, 0.6766, 0.828], ["N", 0.3408, 0.1799, 0.9584], ["O", 0.8074, 0.1492, 0.9614], ["O", 0.2988, 0.4429, 0.7331], ["O", 0.2271, 0.6001, 0.7003], ["Al", 0.2325, 0.925, 0.7245], ["O", 0.3538, 0.6696, 0.9602], ["O", 0.5377, 0.3394, 0.9093], ["Hf", 0.6628, 0.9347, 0.8355], ["Al", 0.1038, 0.6144, 0.7229], ["Al", 0.8399, 0.0161, 0.9457], ["O", 0.9443, 0.559, 0.9041], ["O", 0.3474, 0.6601, 0.648], ["Al", 0.3742, 0.6143, 0.7196], ["Al", 0.6577, 0.1807, 0.663], ["Al", 0.1879, 0.1557, 0.8306], ["O", 0.1253, 0.2798, 0.6477], ["O", 0.1766, 0.7589, 0.7455], ["Al", 0.9965, 0.3153, 0.6634], ["O", 0.2123, 0.5615, 0.9067], ["Al", 0.1804, 0.1866, 0.9464], ["Al", 0.5012, 0.6556, 0.6598], ["O", 0.5329, 0.4931, 0.9614], ["O", 0.1114, 0.9326, 0.7531], ["Al", 0.7929, 0.8694, 0.7227], ["O", 0.6466, 0.8189, 0.6471], ["Hf", 0.1234, 0.1311, 0.6804], ["N", 0.0288, 0.4936, 0.6512], ["N", 0.8183, 0.1078, 0.8036], ["Al", 0.7934, 0.5365, 0.7823], ["O", 0.8141, 0.4029, 0.6956], ["O", 0.4234, 0.7588, 0.742], ["O", 0.1119, 0.6494, 0.8616], ["O", 0.668, 0.1796, 0.9113], ["O", 0.7537, 0.5295, 0.7442], ["Al", 0.0058, 0.1896, 0.7942], ["Al", 0.7852, 0.9764, 0.6649], ["Al", 0.0083, 0.7167, 0.8831], ["O", 0.8738, 0.0771, 0.9097], ["Al", 0.2536, 0.4676, 0.8204], ["Al", 0.5267, 0.1956, 0.8931], ["O", 0.0615, 0.4683, 0.7459], ["Al", 0.1994, 0.0344, 0.8902], ["O", 0.6724, 0.8671, 0.9575], ["N", 0.0386, 0.5065, 0.9594], ["O", 0.7906, 0.6887, 0.7984], ["Al", 0.494, 0.3458, 0.6644], ["Al", 0.959, 0.8195, 0.6771], ["Al", 0.4674, 0.3399, 0.7947], ["Al", 0.11, 0.3466, 0.7311], ["O", 0.4334, 0.9318, 0.7931], ["O", 0.4971, 0.0318, 0.6487], ["O", 0.882, 0.6647, 0.6514], ["O", 0.6543, 0.3116, 0.9616], ["O", 0.1823, 0.8794, 0.96], ["Al", 0.3438, 0.0178, 0.9448], ["O", 0.039, 0.6679, 0.6936], ["Al", 0.4769, 0.5021, 0.8388]]}, "structure_after_r2scan": {"lattice_angstrom": [[9.567, 5.524, 0.0], [-9.567, 5.524, 0.0], [0.0, 0.0, 46.043]], "sites_fractional": [["Ga", 0.9982, 0.4902, 0.6099], ["Ga", 0.1649, 0.8278, 0.6063], ["Ga", 0.9917, 0.9903, 0.6139], ["Ga", 0.1599, 0.3203, 0.6091], ["Ga", 0.3246, 0.6611, 0.6076], ["Ga", 0.3287, 0.1631, 0.613], ["Ga", 0.4954, 0.4977, 0.6079], ["Ga", 0.6615, 0.8286, 0.6067], ["Ga", 0.4934, 0.9964, 0.6086], ["Ga", 0.6635, 0.332, 0.6085], ["Ga", 0.8338, 0.6617, 0.6103], ["Ga", 0.8285, 0.1618, 0.61], ["N", 0.1601, 0.6586, 0.5939], ["N", 0.3305, 0.0002, 0.5949], ["N", 0.1609, 0.1544, 0.5964], ["N", 0.3266, 0.4932, 0.5954], ["N", 0.4939, 0.8298, 0.5948], ["N", 0.4956, 0.3304, 0.5961], ["N", 0.6664, 0.6623, 0.5956], ["N", 0.8303, 0.9959, 0.5958], ["N", 0.6628, 0.1644, 0.5955], ["N", 0.8314, 0.4952, 0.5956], ["N", 0.9965, 0.8295, 0.596], ["N", 0.9957, 0.3242, 0.5947], ["Ga", 0.1655, 0.6652, 0.5523], ["Ga", 0.3334, 0.0014, 0.553], ["Ga", 0.1658, 0.1639, 0.5541], ["Ga", 0.3317, 0.4985, 0.5529], ["Ga", 0.4991, 0.8335, 0.5526], ["Ga", 0.4987, 0.3319, 0.5534], ["Ga", 0.6674, 0.6659, 0.553], ["Ga", 0.8346, 0.0006, 0.5535], ["Ga", 0.6668, 0.1666, 0.5531], ["Ga", 0.8337, 0.4998, 0.5533], ["Ga", 0.9991, 0.8339, 0.5536], ["Ga", 0.9995, 0.3323, 0.553], ["N", 0.0, 0.5, 0.5391], ["N", 0.1667, 0.8333, 0.5391], ["N", 0.0, 0.0, 0.5391], ["N", 0.1667, 0.3333, 0.5391], ["N", 0.3333, 0.6667, 0.5391], ["N", 0.3333, 0.1667, 0.5391], ["N", 0.5, 0.5, 0.5391], ["N", 0.6667, 0.8333, 0.5391], ["N", 0.5, 0.0, 0.5391], ["N", 0.6667, 0.3333, 0.5391], ["N", 0.8333, 0.6667, 0.5391], ["N", 0.8333, 0.1667, 0.5391], ["Ga", 0.0, 0.5, 0.4966], ["Ga", 0.1667, 0.8333, 0.4966], ["Ga", 0.0, 0.0, 0.4966], ["Ga", 0.1667, 0.3333, 0.4966], ["Ga", 0.3333, 0.6667, 0.4966], ["Ga", 0.3333, 0.1667, 0.4966], ["Ga", 0.5, 0.5, 0.4966], ["Ga", 0.6667, 0.8333, 0.4966], ["Ga", 0.5, 0.0, 0.4966], ["Ga", 0.6667, 0.3333, 0.4966], ["Ga", 0.8333, 0.6667, 0.4966], ["Ga", 0.8333, 0.1667, 0.4966], ["N", 0.1667, 0.6667, 0.4827], ["N", 0.3333, 1.0, 0.4827], ["N", 0.1667, 0.1667, 0.4827], ["N", 0.3333, 0.5, 0.4827], ["N", 0.5, 0.8333, 0.4827], ["N", 0.5, 0.3333, 0.4827], ["N", 0.6667, 0.6667, 0.4827], ["N", 0.8333, 1.0, 0.4827], ["N", 0.6667, 0.1667, 0.4827], ["N", 0.8333, 0.5, 0.4827], ["N", 0.0, 0.8333, 0.4827], ["N", 1.0, 0.3333, 0.4827], ["Ga", 0.1667, 0.6667, 0.4402], ["Ga", 0.3333, 1.0, 0.4402], ["Ga", 0.1667, 0.1667, 0.4402], ["Ga", 0.3333, 0.5, 0.4402], ["Ga", 0.5, 0.8333, 0.4402], ["Ga", 0.5, 0.3333, 0.4402], ["Ga", 0.6667, 0.6667, 0.4402], ["Ga", 0.8333, 1.0, 0.4402], ["Ga", 0.6667, 0.1667, 0.4402], ["Ga", 0.8333, 0.5, 0.4402], ["Ga", 0.0, 0.8333, 0.4402], ["Ga", 1.0, 0.3333, 0.4402], ["N", 0.0, 0.5, 0.4263], ["N", 0.1667, 0.8333, 0.4263], ["N", 0.0, 0.0, 0.4263], ["N", 0.1667, 0.3333, 0.4263], ["N", 0.3333, 0.6667, 0.4263], ["N", 0.3333, 0.1667, 0.4263], ["N", 0.5, 0.5, 0.4263], ["N", 0.6667, 0.8333, 0.4263], ["N", 0.5, 0.0, 0.4263], ["N", 0.6667, 0.3333, 0.4263], ["N", 0.8333, 0.6667, 0.4263], ["N", 0.8333, 0.1667, 0.4263], ["Ga", 0.0, 0.5, 0.3837], ["Ga", 0.1667, 0.8333, 0.3837], ["Ga", 0.0, 0.0, 0.3837], ["Ga", 0.1667, 0.3333, 0.3837], ["Ga", 0.3333, 0.6667, 0.3837], ["Ga", 0.3333, 0.1667, 0.3837], ["Ga", 0.5, 0.5, 0.3837], ["Ga", 0.6667, 0.8333, 0.3837], ["Ga", 0.5, 0.0, 0.3837], ["Ga", 0.6667, 0.3333, 0.3837], ["Ga", 0.8333, 0.6667, 0.3837], ["Ga", 0.8333, 0.1667, 0.3837], ["N", 0.1667, 0.6667, 0.3698], ["N", 0.3333, 1.0, 0.3698], ["N", 0.1667, 0.1667, 0.3698], ["N", 0.3333, 0.5, 0.3698], ["N", 0.5, 0.8333, 0.3698], ["N", 0.5, 0.3333, 0.3698], ["N", 0.6667, 0.6667, 0.3698], ["N", 0.8333, 1.0, 0.3698], ["N", 0.6667, 0.1667, 0.3698], ["N", 0.8333, 0.5, 0.3698], ["N", 0.0, 0.8333, 0.3698], ["N", 1.0, 0.3333, 0.3698], ["H", 0.3333, 1.0, 0.3477], ["H", 0.1667, 0.1667, 0.3477], ["H", 0.3333, 0.5, 0.3477], ["H", 0.5, 0.8333, 0.3477], ["H", 0.6667, 0.6667, 0.3477], ["H", 0.6667, 0.1667, 0.3477], ["H", 0.8333, 0.5, 0.3477], ["H", 0.0, 0.8333, 0.3477], ["H", 1.0, 0.3333, 0.3477], ["Ga", 0.0073, 0.5019, 0.9993], ["Ga", 0.1706, 0.8388, 0.0006], ["Ga", 0.0021, 0.004, 1.0], ["Ga", 0.1702, 0.3381, 0.0], ["Ga", 0.3366, 0.6693, 0.0009], ["Ga", 0.3371, 0.1719, 0.9999], ["Ga", 0.5043, 0.5025, 0.9992], ["Ga", 0.6685, 0.8369, 0.9989], ["Ga", 0.4972, 0.9976, 0.9996], ["Ga", 0.6661, 0.3347, 0.0023], ["Ga", 0.839, 0.6695, 0.999], ["Ga", 0.8341, 0.1697, 0.0019], ["N", 0.1715, 0.6729, 0.0142], ["N", 0.3359, 0.0041, 0.0145], ["N", 0.1686, 0.1707, 0.0138], ["N", 0.3368, 0.5026, 0.0138], ["N", 0.5034, 0.8351, 0.0139], ["N", 0.5016, 0.3359, 0.0153], ["N", 0.6733, 0.6728, 0.0124], ["N", 0.8341, 0.0015, 0.0139], ["N", 0.6654, 0.166, 0.0145], ["N", 0.8372, 0.5025, 0.013], ["N", 0.0021, 0.8364, 0.0138], ["N", 0.0027, 0.3338, 0.0143], ["Ga", 0.1675, 0.6678, 0.0564], ["Ga", 0.3339, 0.0008, 0.0565], ["Ga", 0.1671, 0.1674, 0.0562], ["Ga", 0.3339, 0.5001, 0.0563], ["Ga", 0.5007, 0.8338, 0.0564], ["Ga", 0.4996, 0.3334, 0.0569], ["Ga", 0.6678, 0.6676, 0.0556], ["Ga", 0.8333, 0.9996, 0.0564], ["Ga", 0.6658, 0.166, 0.0567], ["Ga", 0.8342, 0.5009, 0.0561], ["Ga", 0.0002, 0.8337, 0.0563], ["Ga", 0.0008, 0.3336, 0.0566], ["N", 0.0, 0.5, 0.0703], ["N", 0.1667, 0.8333, 0.0703], ["N", 0.0, 0.0, 0.0703], ["N", 0.1667, 0.3333, 0.0703], ["N", 0.3333, 0.6667, 0.0703], ["N", 0.3333, 0.1667, 0.0703], ["N", 0.5, 0.5, 0.0703], ["N", 0.6667, 0.8333, 0.0703], ["N", 0.5, 0.0, 0.0703], ["N", 0.6667, 0.3333, 0.0703], ["N", 0.8333, 0.6667, 0.0703], ["N", 0.8333, 0.1667, 0.0703], ["Ga", 0.0, 0.5, 0.1128], ["Ga", 0.1667, 0.8333, 0.1128], ["Ga", 0.0, 0.0, 0.1128], ["Ga", 0.1667, 0.3333, 0.1128], ["Ga", 0.3333, 0.6667, 0.1128], ["Ga", 0.3333, 0.1667, 0.1128], ["Ga", 0.5, 0.5, 0.1128], ["Ga", 0.6667, 0.8333, 0.1128], ["Ga", 0.5, 0.0, 0.1128], ["Ga", 0.6667, 0.3333, 0.1128], ["Ga", 0.8333, 0.6667, 0.1128], ["Ga", 0.8333, 0.1667, 0.1128], ["N", 0.1667, 0.6667, 0.1267], ["N", 0.3333, 1.0, 0.1267], ["N", 0.1667, 0.1667, 0.1267], ["N", 0.3333, 0.5, 0.1267], ["N", 0.5, 0.8333, 0.1267], ["N", 0.5, 0.3333, 0.1267], ["N", 0.6667, 0.6667, 0.1267], ["N", 0.8333, 1.0, 0.1267], ["N", 0.6667, 0.1667, 0.1267], ["N", 0.8333, 0.5, 0.1267], ["N", 0.0, 0.8333, 0.1267], ["N", 1.0, 0.3333, 0.1267], ["Ga", 0.1667, 0.6667, 0.1692], ["Ga", 0.3333, 1.0, 0.1692], ["Ga", 0.1667, 0.1667, 0.1692], ["Ga", 0.3333, 0.5, 0.1692], ["Ga", 0.5, 0.8333, 0.1692], ["Ga", 0.5, 0.3333, 0.1692], ["Ga", 0.6667, 0.6667, 0.1692], ["Ga", 0.8333, 1.0, 0.1692], ["Ga", 0.6667, 0.1667, 0.1692], ["Ga", 0.8333, 0.5, 0.1692], ["Ga", 0.0, 0.8333, 0.1692], ["Ga", 1.0, 0.3333, 0.1692], ["N", 0.0, 0.5, 0.1831], ["N", 0.1667, 0.8333, 0.1831], ["N", 0.0, 0.0, 0.1831], ["N", 0.1667, 0.3333, 0.1831], ["N", 0.3333, 0.6667, 0.1831], ["N", 0.3333, 0.1667, 0.1831], ["N", 0.5, 0.5, 0.1831], ["N", 0.6667, 0.8333, 0.1831], ["N", 0.5, 0.0, 0.1831], ["N", 0.6667, 0.3333, 0.1831], ["N", 0.8333, 0.6667, 0.1831], ["N", 0.8333, 0.1667, 0.1831], ["Ga", 0.0, 0.5, 0.2256], ["Ga", 0.1667, 0.8333, 0.2256], ["Ga", 0.0, 0.0, 0.2256], ["Ga", 0.1667, 0.3333, 0.2256], ["Ga", 0.3333, 0.6667, 0.2256], ["Ga", 0.3333, 0.1667, 0.2256], ["Ga", 0.5, 0.5, 0.2256], ["Ga", 0.6667, 0.8333, 0.2256], ["Ga", 0.5, 0.0, 0.2256], ["Ga", 0.6667, 0.3333, 0.2256], ["Ga", 0.8333, 0.6667, 0.2256], ["Ga", 0.8333, 0.1667, 0.2256], ["N", 0.1667, 0.6667, 0.2395], ["N", 0.3333, 1.0, 0.2395], ["N", 0.1667, 0.1667, 0.2395], ["N", 0.3333, 0.5, 0.2395], ["N", 0.5, 0.8333, 0.2395], ["N", 0.5, 0.3333, 0.2395], ["N", 0.6667, 0.6667, 0.2395], ["N", 0.8333, 1.0, 0.2395], ["N", 0.6667, 0.1667, 0.2395], ["N", 0.8333, 0.5, 0.2395], ["N", 0.0, 0.8333, 0.2395], ["N", 1.0, 0.3333, 0.2395], ["H", 0.3333, 1.0, 0.2617], ["H", 0.1667, 0.1667, 0.2617], ["H", 0.3333, 0.5, 0.2617], ["H", 0.5, 0.8333, 0.2617], ["H", 0.6667, 0.6667, 0.2617], ["H", 0.6667, 0.1667, 0.2617], ["H", 0.8333, 0.5, 0.2617], ["H", 0.0, 0.8333, 0.2617], ["H", 1.0, 0.3333, 0.2617], ["Al", 0.4153, 0.7634, 0.7832], ["O", 0.2595, 0.6, 0.7942], ["O", 0.977, 0.3152, 0.8902], ["O", 0.3279, 0.8644, 0.6925], ["Al", 0.0392, 0.0405, 0.7561], ["Al", 0.6958, 0.5967, 0.7209], ["O", 0.4763, 0.7947, 0.9057], ["O", 0.4737, 0.3311, 0.7556], ["Al", 0.3981, 0.3644, 0.7267], ["O", 0.2331, 0.0442, 0.8522], ["Al", 0.0973, 0.7862, 0.7758], ["O", 0.9232, 0.7101, 0.8501], ["Al", 0.7631, 0.691, 0.8384], ["O", 0.42, 0.1431, 0.7982], ["O", 0.1562, 0.9497, 0.6901], ["O", 0.0578, 0.1465, 0.8548], ["O", 0.9911, 0.0154, 0.7162], ["O", 0.6549, 0.2357, 0.762], ["O", 0.6122, 0.149, 0.6998], ["N", 0.9996, 0.0142, 0.958], ["Al", 0.0285, 0.1805, 0.8885], ["Al", 0.5101, 0.3434, 0.9453], ["Al", 0.854, 0.2528, 0.8302], ["Al", 0.6543, 0.1583, 0.9489], ["Hf", 0.5206, 0.925, 0.715], ["O", 0.8284, 0.7468, 0.7027], ["O", 0.6484, 0.3936, 0.8041], ["N", 0.0561, 0.8654, 0.905], ["O", 0.5297, 0.2027, 0.8549], ["O", 0.8313, 0.3936, 0.8443], ["O", 0.8954, 0.6877, 0.9578], ["N", 0.4881, 0.9903, 0.9572], ["N", 0.3615, 0.5686, 0.8511], ["N", 0.5953, 0.8158, 0.7944], ["N", 0.3394, 0.1713, 0.6552], ["Al", 0.3165, 0.9863, 0.6658], ["N", 0.7476, 0.115, 0.8564], ["O", 0.7206, 0.8112, 0.851], ["Al", 0.7227, 0.9776, 0.775], ["O", 0.1629, 0.1666, 0.9079], ["Al", 0.4976, 0.0771, 0.7692], ["O", 0.4433, 0.8731, 0.8505], ["O", 0.2018, 0.8275, 0.6451], ["N", 0.9807, 0.5993, 0.7927], ["O", 0.4917, 0.5062, 0.6492], ["O", 0.719, 0.9427, 0.7005], ["Al", 0.3901, 0.7148, 0.8736], ["O", 0.655, 0.3317, 0.651], ["N", 0.56, 0.4292, 0.7026], ["Hf", 0.6604, 0.3233, 0.7268], ["O", 0.5128, 0.5316, 0.798], ["Al", 0.0212, 0.8633, 0.9431], ["O", 0.6523, 0.698, 0.7428], ["O", 0.0726, 0.0804, 0.7986], ["O", 0.1812, 0.3461, 0.958], ["O", 0.3927, 0.0095, 0.7376], ["O", 0.0579, 0.2146, 0.7581], ["Al", 0.9353, 0.5653, 0.9418], ["O", 0.6321, 0.5171, 0.8509], ["O", 0.2631, 0.216, 0.7125], ["Hf", 0.3709, 0.9978, 0.829], ["N", 0.8107, 0.152, 0.6523], ["Al", 0.7935, 0.1701, 0.8914], ["O", 0.8472, 0.9397, 0.7598], ["N", 0.0462, 0.3608, 0.8128], ["O", 0.0379, 0.2709, 0.6978], ["Al", 0.1989, 0.6883, 0.6694], ["O", 0.3526, 0.0493, 0.906], ["Al", 0.1948, 0.5174, 0.9437], ["Al", 0.4921, 0.8219, 0.942], ["Al", 0.6633, 0.3712, 0.8413], ["O", 0.1736, 0.8379, 0.8124], ["Al", 0.6379, 0.6872, 0.7814], ["O", 0.6166, 0.0031, 0.7512], ["N", 0.3213, 0.3267, 0.8214], ["O", 0.4784, 0.7043, 0.6969], ["Al", 0.0523, 0.4985, 0.8864], ["Al", 0.0731, 0.4989, 0.785], ["N", 0.9519, 0.9578, 0.6554], ["Al", 0.8931, 0.527, 0.669], ["Al", 0.0412, 0.6785, 0.8288], ["N", 0.3373, 0.1791, 0.9582], ["O", 0.8023, 0.147, 0.9614], ["O", 0.2982, 0.4518, 0.7324], ["O", 0.1843, 0.5794, 0.7006], ["Al", 0.2187, 0.9069, 0.7243], ["O", 0.3502, 0.6679, 0.9603], ["O", 0.5337, 0.3357, 0.9093], ["Hf", 0.6574, 0.9328, 0.8353], ["Al", 0.036, 0.5721, 0.7201], ["Al", 0.8351, 0.0142, 0.9453], ["O", 0.9358, 0.5551, 0.9045], ["O", 0.3321, 0.662, 0.648], ["Al", 0.3369, 0.6169, 0.7201], ["Al", 0.6532, 0.1684, 0.6629], ["Al", 0.178, 0.1488, 0.8302], ["O", 0.1228, 0.2769, 0.648], ["O", 0.1273, 0.7303, 0.7414], ["Al", 0.9942, 0.3116, 0.6638], ["O", 0.2035, 0.5576, 0.9071], ["Al", 0.1766, 0.186, 0.9461], ["Al", 0.488, 0.6653, 0.6612], ["O", 0.5298, 0.492, 0.9613], ["O", 0.1204, 0.9355, 0.7559], ["Al", 0.8102, 0.8799, 0.7229], ["O", 0.6416, 0.8179, 0.6472], ["Hf", 0.1255, 0.1329, 0.6824], ["N", 0.0077, 0.4776, 0.6503], ["N", 0.8066, 0.1052, 0.8031], ["Al", 0.7906, 0.5338, 0.7855], ["O", 0.8552, 0.4399, 0.7041], ["O", 0.3963, 0.7537, 0.7448], ["O", 0.1058, 0.6482, 0.8625], ["O", 0.6609, 0.1764, 0.9111], ["O", 0.7649, 0.5264, 0.7474], ["Al", 0.9948, 0.1885, 0.7948], ["Al", 0.7883, 0.9713, 0.6645], ["Al", 0.001, 0.7131, 0.8834], ["O", 0.8669, 0.0738, 0.9096], ["Al", 0.2413, 0.4604, 0.8213], ["Al", 0.5196, 0.1914, 0.8927], ["O", 0.0463, 0.453, 0.7474], ["Al", 0.1914, 0.0313, 0.8896], ["O", 0.668, 0.8653, 0.9574], ["N", 0.0353, 0.5061, 0.9597], ["O", 0.7838, 0.6853, 0.7994], ["Al", 0.4985, 0.3531, 0.6657], ["Al", 0.9697, 0.8076, 0.6761], ["Al", 0.4614, 0.3343, 0.7934], ["Al", 0.1065, 0.3419, 0.7317], ["O", 0.4303, 0.9271, 0.7937], ["O", 0.494, 0.0279, 0.6486], ["O", 0.861, 0.6522, 0.6502], ["O", 0.6481, 0.3082, 0.9617], ["O", 0.1782, 0.88, 0.9603], ["Al", 0.3387, 0.0159, 0.9444], ["O", 0.0334, 0.6803, 0.6877], ["Al", 0.4672, 0.4956, 0.8373]]}, "definitions": "The barrier for holes is the channel's valence edge less the insulator's, and that for electrons is the insulator's conduction edge less the channel's. By our own rule, the glass's valence edge passes over one filled level for every 20 anions, which in oxides usually puts it 0.2 to 0.7 eV under the highest, and with nitrogen can put it further. Its conduction edge passes over up to as many empty levels that are spread over fewer than ten atoms.", "run_times": ["r²SCAN and HSE06 on the channel's crystal (4 atoms): 11 s on 16 vCPUs (Intel Xeon).", "melt, quench and vibrations of the glass with PET-MAD, 6 runs (123 atoms): 1,410 to 1,506 s each on 4 vCPUs (Intel Xeon).", "r²SCAN relaxation of the glass in the DFT code, 6 runs (123 atoms): 145 to 904 s each on 16 vCPUs (AMD EPYC, Intel Xeon).", "levels of the glass in the DFT code, once with HSE06 and twice with dielectric-dependent PBE0, 6 runs (123 atoms): 229 to 490 s each on 16 vCPUs (AMD EPYC, Intel Xeon).", "melt and quench of the insulator on the channel with PET-MAD, 10 runs (306 atoms): 625 to 2,075 s each on 16 vCPUs (AMD EPYC, Intel Xeon).", "r²SCAN relaxation of the stack in the DFT code, 10 runs (396 atoms): 451 to 1,004 s each on 16 vCPUs (Intel Xeon)."]}